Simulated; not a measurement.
{"formula": "Zr3VF15", "space_group": "R-3c", "property": "magnetocrystalline anisotropy and orbital moments", "method": {"name": "r²SCAN with spin–orbit coupling, in the projected form, by second variation", "program": "dft", "known_error": "Our tests hardly cover such a crystal, and so don't give its error. r²SCAN has no unique form for spins that can tilt. On 60 random magnets with small cells, in the DFT code but with older PAW data and coarser k-meshes, the spin–orbit part in its multicollinear form, which we trust less, differed from the projected form's by a median of 21%, and had the other sign for 6. In the projected form, second variation came within 10% of self-consistent runs for 56 of the 58 of those that had both."}, "notes": ["These values belong to the calculated collinear order, which may well not be the real one, and another order would have others.", "The anisotropy is for 0 K, and includes the dipolar energy. We haven't tested the orbital moments against measurements.", "The remaining notes are on the crystal's structure and ground state.", "In our tests on five chlorides and bromides, the gap in r²SCAN with a U was up to 1.5 eV too narrow. We have tested no fluoride, whose gap may be several eV too narrow.", "r²SCAN+U can choose the wrong magnetic order, or give one to a crystal that really has none."], "caution": "Some of these results are doubtful; see the notes after them.", "values": {"anisotropy_constant_MJ_per_m3": -0.088, "anisotropy_energy_meV_per_magnetic_atom": -0.13, "easy_plane_at_right_angles_to": "c", "direction_is_clear_of_the_known_error": null, "spin_magnetisation_T": 0.1, "orbital_moments_μB": {"spins along c": {"V": -0.028}, "spins along a": {"V": -0.039}}}, "structure": {"cell": {"a": 11.954, "c": 11.057}, "sites": [["Zr", "18e", 0.4318, 0, 0.25], ["V", "6a", 0, 0, 0.25], ["F", "18e", 0.7074, 0, 0.25], ["F", "36f", 0.0583, 0.4812, 0.6227], ["F", "36f", 0.0736, 0.1556, 0.1488]], "relaxed_in": "r²SCAN+U (U = 1 eV on V)", "starting_structure": "a guess, made by putting other elements into another crystal's structure, and relaxing or resizing it with learned potentials"}, "ground_state": {"method": "r²SCAN+U", "program": "dft", "energy_above_hull_meV_per_atom": 2, "magnetic_order": "ferromagnetic", "kind_of_order_is_decided_in_this_method": false}, "notes_on_the_results": {"notes": ["These values may be far off, even in sign, since it is an insulator whose V has 2 of one spin's d orbitals, and none of the other's, over 80% full.", "Spin–orbit coupling is added to the collinear state by second variation. In r²SCAN the spin moments within atomic spheres are V 1.55 μB. This calculation leaves out the U, so its moments and gap differ from the ground state's. Without spin–orbit coupling, and on a rough k-mesh, the gap is about 1.3 eV.", "The spins come out lying in the plane at right angles to c. Along c they cost 0.125 meV per magnetic atom more, so K = −0.088 MJ/m³. In our tests on insulators semilocal functionals have missed by as much as this K, so which direction is easiest is in some doubt.", "In meV per magnetic atom, the energy along a less that along c is made of −0.126 from spin–orbit coupling in second variation and +0.001 from the dipolar fields between the atoms (without a sample's shape). Half the change in each element's spin–orbit energy is Zr +0.003, V −0.114, F −0.015. That splits what two elements cause together equally between them, and would add up to the first part if second order were exact.", "Orbital moments are means over a site's atoms, projected on orthogonalised (Löwdin) atomic orbitals, in second variation, and positive where parallel to the atom's spin.", "The anisotropy field 2|K|/M would be 2.17 T, but no field, magnetic hardness or energy product is given as a value where μ₀M is under 0.2 T.", "The dipolar part is summed over the spin density of the run without spin–orbit coupling. It leaves out each atom's field on itself, taking an atom to be all the points that lie nearest to it. With touching spheres as the atoms, it would be −0.002 meV per magnetic atom, in place of +0.001.", "In its projected form, r²SCAN sees the spin density only along the direction that is being tested, so a tilt of the spins away from that direction has no exchange field.", "The finest k-mesh has 216 points, with a smearing of 0.05 eV. The directions are compared by their free energies at that smearing. The PAW data and the cutoff, of 627 eV, are the defaults of the DFT code.", "The remaining notes are on the crystal's structure and ground state.", "The magnetic order is undecided, since the lowest states are too close to rank with confidence."]}, "run_times": {"this_property": ["r²SCAN single point (38 atoms, 3×3×3 k-mesh, spin-polarised): 19 s on 8 vCPUs (Intel Xeon).", "NumPy and SciPy, dipolar sum over the spin density: 32 s on 8 vCPUs (Intel Xeon).", "r²SCAN single point with force-theorem magnetic anisotropy, continued from the converged state (38 atoms, 3×3×3 k-mesh, 6×6×6 k-mesh for the non-self-consistent bands, spin-polarised): 2.4 min on 8 vCPUs (Intel Xeon).", "Together these used 26 vCPU-minutes."]}}